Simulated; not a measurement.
{"formula": "GdH3", "space_group": "P-3c1", "property": "altermagnetism and spin splitting", "method": {"name": "r²SCAN", "program": "dft", "known_error": "Its classing of a given order agreed with a second analysis for all 137 antiferromagnets in our tests, so it is as sure as the calculated order and structure."}, "notes": ["These values belong to the calculated collinear order, which may well not be the real one, and another order would have others.", "The remaining notes are on the crystal's structure and ground state.", "r²SCAN can choose the wrong magnetic order, or give one to a crystal that really has none."], "caution": "Some of these results are doubtful; see the notes after them.", "structure": {"cell": {"a": 6.432, "c": 6.694}, "sites": [["Gd", "6f", 0.3366, 0, 0.25], ["H", "2a", 0, 0, 0.25], ["H", "4d", "1/3", "2/3", 0.1893], ["H", "12g", 0.0278, 0.3498, 0.908]], "relaxed_in": "r²SCAN", "starting_structure": "a measured one from the Crystallography Open Database"}, "values": {"is_altermagnet": false, "largest_spin_moment_within_a_sphere_μB": 6.82, "best_other_order_less_best_altermagnet_meV_per_magnetic_atom": -0.3}, "ground_state": {"method": "r²SCAN", "program": "dft", "energy_above_hull_meV_per_atom": 0, "magnetic_order": "antiferromagnetic", "kind_of_order_is_decided_in_this_method": false}, "notes_on_the_results": {"notes": ["In the calculated order, spins are parallel out to 3.75 Å, and opposed in all of the Gd–Gd pairs at 3.95 Å and in all at 3.99 Å. The real crystal's pattern can be another.", "It isn't an altermagnet, since an inversion takes one spin's atoms to the other's, which makes the two spins' bands the same at every k-point. Of the orders that were searched, the best altermagnet lies within 1 meV per Gd of it, which is too close to rank. That compares the best order of each sort on the structure and k-points of the search's rougher runs, and so leaves out what each gains by relaxing.", "The remaining notes are on the crystal's structure and ground state.", "The magnetic order is undecided, since the lowest states are too close to rank with confidence.", "In r²SCAN, a gap as narrow as this crystal's is often half the real one, or less."]}}